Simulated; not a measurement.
{"formula": "Ca2Co2SiC", "space_group": "Immm", "property": "plasma frequency and Fermi velocity", "method": {"name": "r²SCAN", "program": "The DFT code and BoltzTraP2 26.3.1", "known_error": "In our tests on 28 metals, its plasma frequencies missed the measured ones by 13% in the median and were mostly too high, most of all in the magnets Fe and FeSn, at 1.7 and 2.6 times the measured."}, "notes": ["BoltzTraP2 interpolated the bands from 911 irreducible k-points. The sums over the Fermi surface are at 300 K, without spin–orbit coupling. The plasma frequency is Drude's, unscreened. All electrons are taken to have one mean free path λ, which isn't calculated. Correlations that make electrons heavier are left out.", "The remaining notes are on the crystal's structure and ground state.", "r²SCAN puts the magnetic metals Cr, Fe and Co too low in energy beside many of their compounds, so one that has been made can seem unstable, most of all where that element is among its competing phases."], "structure": {"cell": {"a": 3.826, "b": 5.958, "c": 8.878}, "sites": [["Ca", "4i", 0, 0, 0.3107], ["Co", "4g", 0, 0.2071, 0], ["Si", "2b", 0, 0.5, 0.5], ["C", "2d", 0.5, 0, 0.5]], "relaxed_in": "r²SCAN", "starting_structure": "a calculated one, made by putting other elements into a structure from the Materials Project or the Crystallography Open Database and relaxing it with the learned potential PET-OMat"}, "values": {"plasma_frequency_eV": 3.61, "rms_fermi_velocity_1e5_m_per_s": 5.98, "resistivity_times_mean_free_path_1e-16_ohm_m2": 24.6, "lowest_plasma_frequency_eV": 0.69, "highest_plasma_frequency_eV": 4.61, "resistivity_times_mean_free_path_along_best_axis_1e-16_ohm_m2": 16.7, "resistivity_times_mean_free_path_along_worst_axis_1e-16_ohm_m2": 346}, "ground_state": {"method": "r²SCAN", "program": "dft", "energy_above_hull_meV_per_atom": 10, "magnetic_order": "none"}, "notes_on_the_results": {"notes": ["The plasma frequency is 4.61 eV along a, 4.17 along b and 0.69 along c, with a root mean square of 3.61. On their own k-mesh, these sums have 0.24 states per eV and atom at the Fermi level.", "The resistivity times λ is 16.7 × 10⁻¹⁶ Ω m² along a, 16.9 along b and 346 along c, with a harmonic mean of 24.6."]}, "run_times": {"this_property": ["r²SCAN single point with band energies (6 atoms, 576 k-points, bands at 136 k-points): 18 s on 4 vCPUs (AMD EPYC).", "r²SCAN single point with band energies, 4 runs (6 atoms, 576 k-points): from 10 s to 14 s (both of those: bands at 320 k-points) on 16 vCPUs (AMD EPYC), summing to 46 s.", "BoltzTraP2, band interpolation and Boltzmann transport, 3 runs (6 atoms, 3 bands): from 5 s (136 irreducible k-points) to 7 s (911 irreducible k-points) on 4 vCPUs (AMD EPYC), summing to 18 s.", "Together these used 15 vCPU-minutes."]}}